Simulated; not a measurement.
{"step": "Al(C2H5)Cl* → AlCl* + C2H5*", "face": "Ni₂Al₃(10-11)", "about": "Part of a network of reactions for the thermal atomic layer deposition of Ni2Al3 on itself. The slab was cut from the crystal at rev-vdW-DF2's lattice (a = 4.023, c = 4.895 Å), and is 8.5 Å thick, with its lowest 56% of atoms held and Al outermost. In rev-vdW-DF2 it had the lowest surface energy of 27 endings of 9 low-index faces that aren't polar, each in its smallest cell, at chemical potentials midway between those of the film's equilibria with its two neighbouring solids. In rev-vdW-DF2's tests of this slab with Cl, CO and an adatom, a finer k-mesh than the energies' moved an energy of adsorption by up to 0.01 eV (0.9%), a wider cell (where the site was the same) by 0.01 eV (0.9%), and more held layers by 0.04 eV (2.9%), where the percentages are of those energies' mean size.", "method": "Plane-wave PAW DFT in our DFT code. rev-vdW-DF2 made the structures and vibrations, from starts that learned potentials proposed, and r²SCAN+rVV10, optB88-vdW and RPBE are single points on those structures. optB88-vdW is close kin to rev-vdW-DF2, so their agreement shows little, and RPBE has no dispersion, so it binds large fragments too weakly. A star marks what is adsorbed. Each fragment is alone in its cell on a clean face, where a film that grows is crowded and rough. Energies are electronic, with no zero-point energy unless they say so. The slab is Al60Ni30, with its lowest 50 atoms held, in a cell of 1.21 nm² by 27.5 Å, with a dipole correction. Its k-mesh is 2×2 shifted for structures and 3×3 for energies, which are extrapolated from a Gaussian smearing of 0.2 eV. Each energy had a search for lower electronic states. rev-vdW-DF2's also tested for a magnet, and the other methods have spin only where it found one. Wavenumbers are with the slab held still, so by the reduced mass the stretch of a bond to one of its atoms is too low, by up to about half where that atom is much the lighter. Reactants and products are each at their lowest found, and apart, from runs that aren't among those timed here. Atoms count as bonded within 1.22 times the sum of their covalent radii plus 0.1 Å, and hollows of different stacking aren't told apart.", "search": "The learned potential PET-MAD began 18 scans and 40 guesses with the bonds half made, and refined the lowest, which it also tried at 24 other places. Another learned potential climbed from 32 copies of the lowest tops. DFT tried 1 of the lowest paths, and a lower one may exist. Moves between sites and conformers are taken to be faster than the step. One calculator jumped between all these structures, which is the likely cause of any warning on its trajectory's energy.", "known_errors": ["Against 15 barriers of small molecules on Ru, Rh, Ir and NiAl, derived from measurements (three are those of functionals that match molecular beams, one of them RPBE), the mean absolute error was 0.41 eV (46% of the mean size) in rev-vdW-DF2, 0.50 (55%) in r²SCAN+rVV10, 0.35 (39%) in optB88-vdW and 0.16 (18%) in RPBE. On average rev-vdW-DF2 put the 7 from the gas 0.56 eV (77%) too low, the 5 splittings on the surface 0.29 eV (31%) too low and the 3 recombinations 0.28 eV (22%) too high. In rev-vdW-DF2, 29 differences between them of over 0.2 eV (0.87 on average) were 58% off, and 86% had the right sign. So rev-vdW-DF2 missed our pass mark (0.2 eV and 25%, with differences under 50% off and 85% right in sign). RPBE met it. Trends between faces are barely tested. No measured case had a halogen, a precursor or a large ligand, or was on Mo or a silicide.", "In all 26 whole reactions that were checked against tabulated enthalpies (of metal halides, carbonyls and RuO₄), all four methods put the way from the gaseous precursor to the film too far uphill, by a mean 1.6 to 1.9 eV a molecule (47% to 57% of the mean size). Their spread doesn't show this error, and how it's shared among the steps is unknown.", "A random 162 steps were searched again on PET-MAD alone, about three times as hard and from another seed. In rev-vdW-DF2 its top was over 0.1 eV lower (about 14% of a typical barrier) in 24, and that much higher in 11. Only 10 of the lower ones were converged saddles that lead to the products, and those were at most 0.5 eV lower.", "As a test of the program alone, VASP made r²SCAN+rVV10 single points on the same structures for 1099 steps of smaller fragments without spin. Its barriers differed from our DFT code's by a mean 0.004 eV (0.6% of their mean size), and by at most 0.03."], "outcome": "The top is a saddle that was converged on DFT's forces, with a negative curvature along its mode. DFT relaxations from its two sides gave the structures before and after it. Those could stop at 0.05 eV/Å, so either may be a shelf and no true minimum.", "top_above_the_reactants_eV": {"rev-vdW-DF2": 0.36, "r²SCAN+rVV10": 0.35, "optB88-vdW": 0.37, "RPBE": 0.44, "range": "0.09 eV, 24% of their mean size (0.02 eV without RPBE)"}, "reaction_energy_eV": {"rev-vdW-DF2": -0.42, "r²SCAN+rVV10": -0.41, "optB88-vdW": -0.44, "RPBE": -0.54, "range": "0.13 eV, 29% of their mean size (0.03 eV without RPBE)", "signs": "agree"}, "rates": {"about": "By transition-state theory, at kT/h over the highest in free energy of the top and the two sides, with no tunnelling, diffusion or count of equivalent paths. Where two fragments meet, a constant is per site, and is to be multiplied by both coverages. The adsorbate's atoms vibrate harmonically on a rigid slab, with imaginary modes and those under 50 cm⁻¹ raised to that, which understates the entropy of what is loosely bound.", "°C": [200, 300, 400], "forward": {"rev-vdW-DF2_zero_point_change_to_the_top_eV": -0.03, "rev-vdW-DF2_prefactor_over_the_top_at_300_°C_per_s": "1.5e+12", "log10_rate_constant_per_s": {"rev-vdW-DF2": [8.6, 9.3, 9.7], "r²SCAN+rVV10": [8.7, 9.4, 9.8], "optB88-vdW": [8.5, 9.2, 9.6], "RPBE": [7.8, 8.5, 9.1], "range": [0.9, 0.9, 0.7], "range_without_RPBE": [0.2, 0.2, 0.2]}}, "backward": {"rev-vdW-DF2_zero_point_change_to_the_top_eV": -0.01, "rev-vdW-DF2_prefactor_over_the_top_at_300_°C_per_s": "1.3e+12", "log10_rate_constant_per_s": {"rev-vdW-DF2": [3.9, 5.4, 6.4], "r²SCAN+rVV10": [4.2, 5.6, 6.6], "optB88-vdW": [3.7, 5.1, 6.2], "RPBE": [1.8, 3.6, 4.9], "range": [2.4, 2.0, 1.7], "range_without_RPBE": [0.5, 0.5, 0.4]}}}, "in_rev-vdW-DF2": {"apart": {"Al(C2H5)Cl*": "Al to 4 Al; Cl to 1 Al", "AlCl*": "Al to 4 Al", "C2H5*": "C to 1 Al"}, "along_the_path": {"before": {"eV_against_the_top_on_the_structures_mesh": -0.08, "parting_Al1–C2_Å": 2.13, "bonded": "Al to 4 Al; C to 1 Al"}, "top": {"eV_against_the_top_on_the_structures_mesh": 0.0, "parting_Al1–C2_Å": 2.56, "bonded": "Al to 4 Al; C to 1 Al"}, "after": {"eV_against_the_top_on_the_structures_mesh": -0.06, "parting_Al1–C2_Å": 3.12, "bonded": "Al to 4 Al; C to 1 Al"}}, "at_the_top": {"bonds_to_the_slab_Å": {"Al1–Al(s)": [2.6, 2.65, 2.67, 2.68], "C2–Al(s)": [2.1]}, "own_bonds_Å": {"C2–H3": 1.11, "C2–H4": 1.11, "C2–C5": 1.53, "C5–H6": 1.1, "C5–H7": 1.11, "C5–H8": 1.1, "Al1–Cl9": 2.15}, "bader_charge_e": -0.86, "bader_charges_e": {"Al1": 0.74, "C2": -0.73, "H3": -0.02, "H4": -0.01, "C5": 0.03, "H6": 0.01, "H7": -0.06, "H8": -0.01, "Cl9": -0.82}, "work_function_eV": {"clean": 3.87, "with_it": 4.41}, "largest_move_of_a_slab_atom_Å": 0.44, "wavenumbers_cm-1": "52i 42 70 83 125 135 153 167 212 253 381 488 515 855 931 982 1147 1183 1355 1379 1408 1433 2841 2856 2909 2948 2981", "structure_Å": "Al1 0.00 0.00 1.88; C2 1.23 2.19 2.34; H3 1.09 3.29 2.24; H4 0.42 1.93 3.04; C5 2.58 1.89 3.00; H6 2.62 2.24 4.04; H7 3.41 2.39 2.46; H8 2.81 0.81 3.01; Cl9 -0.13 -0.48 3.97; Al(s) 1.68 -0.89 0.04; Al(s) -1.63 1.08 0.05; Al(s) 1.08 1.84 0.27; Al(s) -1.01 -1.61 0.11"}}, "run_times": ["a search for a fragment's poses with the learned potential PET-MAD (99 atoms): 632 s on 16 vCPUs (AMD EPYC).", "a search for a step's saddles with the learned potential PET-MAD (99 atoms): 1,517 s on 16 vCPUs (AMD EPYC).", "rev-vdW-DF2 search for a saddle and its ends in our DFT code, with the learned potential PET-MAD choosing the steps (99 atoms): 297 s on 16 vCPUs (AMD EPYC).", "rev-vdW-DF2 relaxation of a slab in our DFT code (90 atoms): 31 s on 16 vCPUs (AMD EPYC).", "rev-vdW-DF2 single point on a slab in our DFT code, with a search for lower electronic states, 3 runs (90 to 99 atoms): 22 to 587 s each on 16 vCPUs (AMD EPYC, Intel Xeon).", "r²SCAN+rVV10 single point on a slab in our DFT code, with a search for lower electronic states, 2 runs (90 to 99 atoms): 209 to 330 s each on 16 vCPUs (Intel Xeon).", "optB88-vdW single point on a slab in our DFT code, with a search for lower electronic states, 2 runs (90 to 99 atoms): 123 to 187 s each on 16 vCPUs (Intel Xeon).", "RPBE single point on a slab in our DFT code, with a search for lower electronic states, 2 runs (90 to 99 atoms): 161 to 205 s each on 16 vCPUs (Intel Xeon).", "searches for saddles and their ends with a learned potential, and not DFT (99 atoms): 17 s on one shared H100.", "rev-vdW-DF2 force constants of an adsorbate by finite differences in our DFT code, 2 runs (99 atoms): 704 to 708 s each on 16 vCPUs (AMD EPYC, Intel Xeon)."]}